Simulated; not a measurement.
{"formula": "ScPtCuAl", "space_group": "F-43m", "property": "Bader charges", "method": {"name": "r²SCAN, with Bader's analysis of the density", "program": "our DFT code", "known_error": "In our tests on over 100 crystals, our DFT code's and VASP's mean charges of an element differed by 0.01 e in the median, and by about 0.3 e at most, in perchlorates, where our DFT code's match a calculation with all the electrons."}, "notes": ["A Bader charge is not an oxidation state: in a salt it's usually smaller, and in an alloy it also counts how the atoms share the space.", "Our own script averages the atoms' charges, and gives any maximum of the density on a bond between two like atoms of a non-metal or metalloid to those atoms.", "Electrons between the atoms, as in an electride, count as an atom's unless the density has a maximum there.", "The values leave out spin–orbit coupling."], "structure": {"cell": {"a": 6.265}, "sites": [["Sc", "4a", 0, 0, 0], ["Pt", "4c", 0.25, 0.25, 0.25], ["Cu", "4d", 0.75, 0.75, 0.75], ["Al", "4b", 0.5, 0.5, 0.5]], "relaxed_in": "r²SCAN", "starting_structure": "a calculated one from the Open Quantum Materials Database"}, "values": {"mean_charges_e": {"Sc": 1.61, "Pt": -2.51, "Cu": -0.59, "Al": 1.49}, "mean_basin_volumes_Å3": {"Sc": 9.7, "Pt": 27.4, "Cu": 15.8, "Al": 8.6}}, "ground_state": {"method": "r²SCAN", "program": "our DFT code", "energy_above_hull_meV_per_atom": 70, "magnetic_order": "none"}, "run_times": {"this_property": ["Our DFT code, r²SCAN single point with Bader charges (4 atoms, 15×15×15 k-mesh): 15 s on 4 vCPUs (AMD EPYC)."]}}